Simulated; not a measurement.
{"formula": "LaY2ScIn4", "space_group": "R-3m", "property": "electric field gradients and quadrupole couplings", "method": {"name": "r²SCAN", "program": "dft", "known_error": "In our tests on 74 crystals, 83 quadrupole couplings of various elements lay typically 10% from the measured ones, and within 25% four times in five, though small ones can be far off."}, "notes": ["The gradients are for atoms at rest. Vzz is the tensor's principal value of largest size. A coupling is the size of eQVzz/h, for the isotope's tabulated quadrupole moment Q (Stone, IAEA, INDC(NDS)-0833, 2021). A site's number counts its element's sites in the structure's order.", "Spin–orbit coupling is left out, which can move the gradients at and beside In. In our tests it moved some heavy elements' by next to nothing, and Bi's in Bi₂Se₃ by over half."], "caution": "Some of these results are doubtful; see the notes after them.", "structure": {"cell": {"a": 5.307, "c": 26.259}, "sites": [["La", "3a", 0, 0, 0], ["Y", "6c", 0, 0, 0.2487], ["Sc", "3b", 0, 0, 0.5], ["In", "6c", 0, 0, 0.1289], ["In", "6c", 0, 0, 0.3799]], "relaxed_in": "r²SCAN", "starting_structure": "a calculated one from the Alexandria database"}, "values": {"sites": {"La": {"Vzz_1e21_V_per_m2": -0.2, "asymmetry": 0.0, "isotope": "139La", "quadrupole_coupling_size_MHz": 0.986, "highest_NQR_line_MHz": 0.211}, "Y": {"Vzz_1e21_V_per_m2": 0.31, "asymmetry": 0.0}, "Sc": {"Vzz_1e21_V_per_m2": 0.29, "asymmetry": 0.0, "isotope": "45Sc", "quadrupole_coupling_size_MHz": 1.56, "highest_NQR_line_MHz": 0.334}, "In1": {"Vzz_1e21_V_per_m2": -2.27, "asymmetry": 0.0, "Vzz_axis": "along c (along its bonds to La and Y)", "isotope": "115In", "quadrupole_coupling_size_MHz": 42.4, "highest_NQR_line_MHz": 7.07}, "In2": {"Vzz_1e21_V_per_m2": 2.99, "asymmetry": 0.0, "Vzz_axis": "along c (along its bonds to Sc and Y)", "isotope": "115In", "quadrupole_coupling_size_MHz": 55.7, "highest_NQR_line_MHz": 9.29}}}, "ground_state": {"method": "r²SCAN", "program": "dft", "energy_above_hull_meV_per_atom": 67, "magnetic_order": "none"}, "notes_on_the_results": {"notes": ["By Löwdin's projections, In1's p orbital along the axis of Vzz holds 0.78 electrons, and the two across it 0.79 each on average; In2's p orbital along the axis of Vzz holds 0.77 electrons, and the two across it 0.77 each on average. These counts move charge from anions to cations, so they compare only between sites with like neighbours, and to about 0.03 electron. In our tests an imbalance of under 0.2 electron followed the gradient poorly.", "At La, Y and Sc, a coarser mesh of k-points may change the gradient by up to a quarter, or by 0.04 × 10²¹ V/m² where it is small."]}, "run_times": {"this_property": ["r²SCAN single point with electric field gradients (8 atoms, 2,048 k-points): 16 s on 16 vCPUs (AMD EPYC).", "r²SCAN single point with electric field gradients (8 atoms, 864 k-points): 21 s on 4 vCPUs (AMD EPYC).", "r²SCAN single point (8 atoms, 500 k-points): 21 s on 4 vCPUs (AMD EPYC).", "Together these used 7.1 vCPU-minutes."]}}